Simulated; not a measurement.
{"formula": "Ba4MnRuO8", "space_group": "Cmmm", "property": "Mössbauer parameters", "of": {"nucleus": "99Ru"}, "method": {"name": "r²SCAN", "program": "dft", "known_error": "In our tests its isomer shifts missed 11 measured ones by 0.06 mm/s on average, of a range of 1.9."}, "notes": ["The parameters are for atoms at rest. Velocities are for the γ ray of 89.4 keV. They are calculated without the U, on the structure and in the magnetic order that r²SCAN+U gave. The coupling is eQVzz, for the excited level's tabulated quadrupole moment Q of +231 mb (Stone, IAEA, INDC(NDS)-0833, 2021).", "The hyperfine field rests on the calculated magnetic order, leaves out its orbital and dipolar parts, which can be as large, and isn't given as a value. In our tests on two oxides, with parallel spins, it was 0.9 and 2.9 times the measured one.", "The isomer shift is against Ru metal, from the density at the nucleus by a straight line that is fitted to the measured shifts of 11 sites. Four of those are complex ions, which we calculated in salts of our own choice. We haven't compared this nucleus's calculated couplings with measured ones.", "The gradients are those of the magnetic state, whose order, uneven filling of the orbitals or slight distortion can give a site a gradient or an asymmetry that the structure's symmetry forbids.", "The gradient at Ru depends on how its open d shell is filled, which spin–orbit coupling, left out here, can change. In our tests on four salts of Fe with nearly degenerate d orbitals, the splittings were mostly 1.6 to 3 times too large.", "The remaining notes are on the crystal's structure and ground state.", "r²SCAN+U can choose the wrong magnetic order, or give one to a crystal that really has none."], "caution": "The crystal's structure or ground state is in some doubt; see the notes after the results.", "structure": {"cell": {"a": 5.75, "b": 13.087, "c": 5.748}, "sites": [["Ba", "4i", 0, 0.3557, 0], ["Ba", "4j", 0, 0.1425, 0.5], ["Mn", "2a", 0, 0, 0], ["Ru", "2c", 0.5, 0, 0.5], ["O", "4i", 0, 0.1476, 0], ["O", "4j", 0, 0.3477, 0.5], ["O", "8o", 0.2593, 0, 0.2587]], "relaxed_in": "r²SCAN+U (U = 1.7 eV on Mn)", "starting_structure": "a guess, made by putting other elements into another crystal's structure, and relaxing or resizing it with learned potentials"}, "values": {"sites": {"Ru": {"isomer_shift_mm_per_s": 0.0, "quadrupole_coupling_mm_per_s": -0.08, "Vzz_1e21_V_per_m2": -1.01, "asymmetry": 0.09, "Vzz_axis": "along b (towards a neighbouring O)", "contact_hyperfine_field_T": null}}}, "ground_state": {"method": "r²SCAN+U", "program": "dft", "energy_above_hull_meV_per_atom": 0, "magnetic_order": "antiferromagnetic", "kind_of_order_is_decided_in_this_method": false}, "notes_on_the_results": {"notes": ["At Ru the calculation gives a contact hyperfine field of size 51.6 T.", "By Löwdin's projections, Ru's d orbitals hold 6.02 electrons, and dxy + dx²−y² − (dxz + dyz)/2 − dz² is −0.03, with z along the axis of Vzz. These counts move charge from anions to cations, so they compare only between sites with like neighbours, and to about 0.03 electron. A positive imbalance makes Vzz more positive, but uneven p orbitals, which aren't counted, often outweigh it.", "The remaining notes are on the crystal's structure and ground state.", "The magnetic order is undecided, since the lowest states are too close to rank with confidence.", "The electrons with a U may settle in several states, and this is the lowest that a search found in this cell.", "The crystal has moments on Ru, which has no U, and in our tests on such compounds the gap in r²SCAN+U was typically a third of HSE06's.", "The ground state leaves out spin–orbit coupling, which is strong on Ru, and can change or remove the moments, and with them the order and any gap."]}, "run_times": {"this_property": ["r²SCAN single point (28 atoms, 24 k-points, spin-polarised): 97 s on 4 vCPUs (AMD EPYC).", "r²SCAN single point, 2 runs (28 atoms, 100 k-points, spin-polarised): 55 to 62 s each on 16 vCPUs (AMD EPYC).", "r²SCAN single point with electric field gradients (28 atoms, 100 k-points, spin-polarised): 62 s on 16 vCPUs (AMD EPYC).", "Together these used 54 vCPU-minutes."]}}